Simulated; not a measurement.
{"formula": "Ba2Ca2Ni3C5", "space_group": "C2/m", "property": "surface energy and work function", "of": {"face": "(2 0 -1)", "termination": "half a plane of NiC, with Ba at 1.20 Å beneath it as cut"}, "method": {"name": "r²SCAN on a slab", "program": "dft", "known_error": "In our r²SCAN tests, work functions were 0.2 eV too low on average and up to 0.7 (37 faces of 16 crystals), and five elements' mean surface energies within 21% of measurement; compounds' are untested."}, "notes": ["The slab has no spin, so any moment that Ni would take up at the face is left out.", "The surface stress is rough: in our test on one face of a metal, it went from 0.8 to 1.9 N/m with the mesh and the thickness.", "The cut leaves half of one plane on each side, and a face that ends in a whole plane can have very different values.", "The cut breaks 5.2 Ba–C (2.88 Å), 5.2 Ni–Ni (2.65 Å), 2.6 Ca–C (2.58 Å) and 2.6 Ni–C (1.81 Å) bonds per nm², for the two new faces together.", "The slab is bare and stoichiometric. A learned potential (PET-OMat) chose its cut and starting positions, from which r²SCAN relaxed it, with its middle held. A reconstruction may have been missed, and no other thickness was tried."], "caution": "Some of these results are doubtful; see the notes after them.", "structure": {"cell": {"a": 11.418, "b": 3.873, "c": 10.491, "beta": 111.72}, "sites": [["Ba", "4i", 0.0872, 0, 0.3879], ["Ca", "4i", 0.2624, 0, 0.853], ["Ni", "2a", 0, 0, 0], ["Ni", "4i", 0.4439, 0, 0.1399], ["C", "2b", 0, 0.5, 0], ["C", "4i", 0.3314, 0, 0.366], ["C", "4i", 0.3823, 0, 0.2748]], "relaxed_in": "r²SCAN", "starting_structure": "a calculated one, made by putting other elements into a structure from the Materials Project or the Crystallography Open Database and relaxing it with the learned potential PET-OMat", "slab": {"atoms": 48, "thickness_A": 11.2, "surface_cell": {"a": 3.87, "b": 19.83, "gamma": 90.0}}}, "values": {"surface_energy_J_per_m2": 1.14, "work_function_eV": 2.65, "tensile_surface_stress_averaged_over_directions_N_per_m": 1.3, "outer_atoms_move_out_from_slab_middle_A": {"Ni": -0.35, "C": -0.19}}, "ground_state": {"method": "r²SCAN", "program": "dft", "energy_above_hull_meV_per_atom": 9, "magnetic_order": "none"}, "notes_on_the_results": {"notes": ["Those differ slightly, which adds to the error of any difference between the runs, and can by itself fail a check.", "Another cut of this face gives 1.11 J/m², as the mean of its two sides."]}, "run_times": {"this_property": ["The learned potential PET-OMat, first guess at the structure, which DFT may not use (12 atoms): 6 s on 4 vCPUs (Intel Xeon).", "The learned potential PET-OMat, screening and relaxations of candidate slabs, 3 runs (at most 112 atoms): from 63 s (1 face) to 12 min (14 faces) on 16 vCPUs, summing to 15 min.", "r²SCAN relaxation in a fixed cell, 4 runs (cell with vacuum, 6 steps): from 35 s (24 atoms, 60 k-points) to 90 s (48 atoms, 20 k-points) on 16 vCPUs, summing to 4.5 min.", "r²SCAN single point (24 atoms, 196 k-points, cell with vacuum): 85 s on 16 vCPUs (Intel Xeon).", "r²SCAN single point, 7 runs: from 49 s (12 atoms, 1,092 k-points) to 4.1 min (48 atoms, 42 k-points, cell with vacuum) on 16 vCPUs (Intel Xeon), summing to 12 min.", "Together these used 9.0 vCPU-hours.", "These runs were for 4 cuts of its faces together."]}}